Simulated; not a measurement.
{"material": "amorphous LuTaO₄ on GaN", "family": "amorphous insulators on GaN and silicon carbide", "design": {"channel": "GaN", "host": "Lu", "guest": "Ta", "share": 0.5, "nitrogen": 0}, "what": "one periodic stack of amorphous LuTaO₄ and GaN(0001), with two interfaces", "formula": "Ga120Lu17Ta17H18N120O77", "method": "Quenched from the melt with the learned potential PET-MAD, and partly relaxed in r²SCAN with the channel's inner planes held. The barriers use this stack's line-up, HSE06 edges for the channel, and dielectric-dependent PBE0 edges for the vibrating glass. The channel is two mirrored halves, whose backs are capped with hydrogen and face each other across a gap.", "check_against_measurements": {"summary": "Barriers for holes were compared with 18 photoemission values from three groups, mostly of simple oxides on GaN. A change of insulator within one group's values was 0.63 eV off, against 1.03 eV for predicting no change, but among the metal oxides alone it was hardly better than predicting no change. Barriers for electrons failed the same check (1.6 eV off, no better than no change), and oxynitrides, the interface's own dipole and the other properties are unchecked.", "properties": {"barrier for holes": {"bar": "missed, with an error in a change of 0.63 eV, where 0.5 was allowed and predicting no change gives 1.03", "least_change_taken_as_resolved": "0.65 eV"}}, "failed": {"barrier for electrons": "an error in a change of 1.63 eV, against a bar of 0.50 and 1.60 for predicting no change"}}, "known_limit": "Against 12 measured cases on GaN and SiC, ten of this method's conduction edges were within about 0.8 eV, as often high as low. MgO's was about 3 eV too low, and that of an oxide of Al and Ti 1.5 eV too high. So a change in the barrier for electrons between insulators was no better than predicting none.", "caveats": ["By our own rule, a cell is partly crystallised if its cations' strongest Bragg peak is over half a perfect crystal's. Glassy ones have 0.15 to 0.4 of it, and some lie between.", "The hybrid's gaps of these glasses can miss those of real films by about 2 eV either way. Silica's is 9.9 eV against a measured 8.9 (Afanas'ev and Stesmans, 2000), and MgO's barriers on GaN are 2.3 eV for holes and 0.1 for electrons, against a measured 1.2 and 2.8 (Supardan and colleagues, 2019)."], "against_photoemission": "This very pair wasn't compared. In the check's Ta₂O₅ on GaN, the insulator's conduction edge over the channel's valence edge is 0.78 eV above one group's measured value, and the barrier for holes is 0.44 eV above one group's measured value. This design may miss by another amount.", "quench_ps": 13.8, "partly_crystallised": false, "strongest_bragg_peak_of_the_cations": 0.374, "barriers_ev": {"electrons": 1.269, "holes": 1.546}, "r2scan_gap_at_one_k_point_ev": 2.363, "largest_force_left_ev_angstrom": 0.069, "structure_from_learned_potential": {"lattice_angstrom": [[9.567, 5.524, 0.0], [-9.567, 5.524, 0.0], [0.0, 0.0, 45.016]], "sites_fractional": [["Ga", 0.9979, 0.5018, 0.6206], ["Ga", 0.1645, 0.8326, 0.6212], ["Ga", 0.0044, 0.0042, 0.6256], ["Ga", 0.1673, 0.3443, 0.6253], ["Ga", 0.339, 0.6795, 0.6235], ["Ga", 0.3346, 0.1678, 0.6234], ["Ga", 0.5031, 0.5088, 0.6257], ["Ga", 0.6665, 0.8394, 0.6236], ["Ga", 0.5049, 0.0099, 0.6192], ["Ga", 0.667, 0.3389, 0.6222], ["Ga", 0.8332, 0.6731, 0.621], ["Ga", 0.8369, 0.1741, 0.623], ["N", 0.1684, 0.668, 0.6086], ["N", 0.3326, 0.0008, 0.6077], ["N", 0.1685, 0.1754, 0.6113], ["N", 0.3359, 0.508, 0.6108], ["N", 0.5044, 0.8406, 0.6078], ["N", 0.4981, 0.3391, 0.6101], ["N", 0.6657, 0.6724, 0.6088], ["N", 0.8369, 0.0043, 0.6109], ["N", 0.6737, 0.1774, 0.6076], ["N", 0.8316, 0.5055, 0.608], ["N", 0.0004, 0.8391, 0.6082], ["N", 0.0035, 0.338, 0.6078], ["Ga", 0.1675, 0.6668, 0.5653], ["Ga", 0.3329, 0.0001, 0.5648], ["Ga", 0.1665, 0.1681, 0.5667], ["Ga", 0.3337, 0.5007, 0.5666], ["Ga", 0.5007, 0.8334, 0.5649], ["Ga", 0.4994, 0.3344, 0.5661], ["Ga", 0.6657, 0.667, 0.5656], ["Ga", 0.8342, 0.0003, 0.5665], ["Ga", 0.6686, 0.1688, 0.5648], ["Ga", 0.8328, 0.5005, 0.565], ["Ga", 1.0, 0.8345, 0.5652], ["Ga", 0.001, 0.3336, 0.5652], ["N", 0.0, 0.5, 0.5514], ["N", 0.1667, 0.8333, 0.5514], ["N", 0.0, 0.0, 0.5514], ["N", 0.1667, 0.3333, 0.5514], ["N", 0.3333, 0.6667, 0.5514], ["N", 0.3333, 0.1667, 0.5514], ["N", 0.5, 0.5, 0.5514], ["N", 0.6667, 0.8333, 0.5514], ["N", 0.5, 0.0, 0.5514], ["N", 0.6667, 0.3333, 0.5514], ["N", 0.8333, 0.6667, 0.5514], ["N", 0.8333, 0.1667, 0.5514], ["Ga", 0.0, 0.5, 0.5079], ["Ga", 0.1667, 0.8333, 0.5079], ["Ga", 0.0, 0.0, 0.5079], ["Ga", 0.1667, 0.3333, 0.5079], ["Ga", 0.3333, 0.6667, 0.5079], ["Ga", 0.3333, 0.1667, 0.5079], ["Ga", 0.5, 0.5, 0.5079], ["Ga", 0.6667, 0.8333, 0.5079], ["Ga", 0.5, 0.0, 0.5079], ["Ga", 0.6667, 0.3333, 0.5079], ["Ga", 0.8333, 0.6667, 0.5079], ["Ga", 0.8333, 0.1667, 0.5079], ["N", 0.1667, 0.6667, 0.4937], ["N", 0.3333, 1.0, 0.4937], ["N", 0.1667, 0.1667, 0.4937], ["N", 0.3333, 0.5, 0.4937], ["N", 0.5, 0.8333, 0.4937], ["N", 0.5, 0.3333, 0.4937], ["N", 0.6667, 0.6667, 0.4937], ["N", 0.8333, 1.0, 0.4937], ["N", 0.6667, 0.1667, 0.4937], ["N", 0.8333, 0.5, 0.4937], ["N", 0.0, 0.8333, 0.4937], ["N", 1.0, 0.3333, 0.4937], ["Ga", 0.1667, 0.6667, 0.4502], ["Ga", 0.3333, 1.0, 0.4502], ["Ga", 0.1667, 0.1667, 0.4502], ["Ga", 0.3333, 0.5, 0.4502], ["Ga", 0.5, 0.8333, 0.4502], ["Ga", 0.5, 0.3333, 0.4502], ["Ga", 0.6667, 0.6667, 0.4502], ["Ga", 0.8333, 1.0, 0.4502], ["Ga", 0.6667, 0.1667, 0.4502], ["Ga", 0.8333, 0.5, 0.4502], ["Ga", 0.0, 0.8333, 0.4502], ["Ga", 1.0, 0.3333, 0.4502], ["N", 0.0, 0.5, 0.436], ["N", 0.1667, 0.8333, 0.436], ["N", 0.0, 0.0, 0.436], ["N", 0.1667, 0.3333, 0.436], ["N", 0.3333, 0.6667, 0.436], ["N", 0.3333, 0.1667, 0.436], ["N", 0.5, 0.5, 0.436], ["N", 0.6667, 0.8333, 0.436], ["N", 0.5, 0.0, 0.436], ["N", 0.6667, 0.3333, 0.436], ["N", 0.8333, 0.6667, 0.436], ["N", 0.8333, 0.1667, 0.436], ["Ga", 0.0, 0.5, 0.3925], ["Ga", 0.1667, 0.8333, 0.3925], ["Ga", 0.0, 0.0, 0.3925], ["Ga", 0.1667, 0.3333, 0.3925], ["Ga", 0.3333, 0.6667, 0.3925], ["Ga", 0.3333, 0.1667, 0.3925], ["Ga", 0.5, 0.5, 0.3925], ["Ga", 0.6667, 0.8333, 0.3925], ["Ga", 0.5, 0.0, 0.3925], ["Ga", 0.6667, 0.3333, 0.3925], ["Ga", 0.8333, 0.6667, 0.3925], ["Ga", 0.8333, 0.1667, 0.3925], ["N", 0.1667, 0.6667, 0.3783], ["N", 0.3333, 1.0, 0.3783], ["N", 0.1667, 0.1667, 0.3783], ["N", 0.3333, 0.5, 0.3783], ["N", 0.5, 0.8333, 0.3783], ["N", 0.5, 0.3333, 0.3783], ["N", 0.6667, 0.6667, 0.3783], ["N", 0.8333, 1.0, 0.3783], ["N", 0.6667, 0.1667, 0.3783], ["N", 0.8333, 0.5, 0.3783], ["N", 0.0, 0.8333, 0.3783], ["N", 1.0, 0.3333, 0.3783], ["H", 0.3333, 1.0, 0.3556], ["H", 0.1667, 0.1667, 0.3556], ["H", 0.3333, 0.5, 0.3556], ["H", 0.5, 0.8333, 0.3556], ["H", 0.6667, 0.6667, 0.3556], ["H", 0.6667, 0.1667, 0.3556], ["H", 0.8333, 0.5, 0.3556], ["H", 0.0, 0.8333, 0.3556], ["H", 1.0, 0.3333, 0.3556], ["Ga", 0.9964, 0.5002, 0.9984], ["Ga", 0.1673, 0.8344, 0.9991], ["Ga", 0.9888, 0.9918, 0.9979], ["Ga", 0.1646, 0.3352, 0.9995], ["Ga", 0.3335, 0.6668, 0.0018], ["Ga", 0.3314, 0.1702, 0.0013], ["Ga", 0.5032, 0.5023, 0.0015], ["Ga", 0.6624, 0.8366, 0.9979], ["Ga", 0.4959, 0.9993, 0.0027], ["Ga", 0.662, 0.3337, 0.003], ["Ga", 0.8317, 0.6646, 0.0025], ["Ga", 0.8299, 0.1661, 0.9982], ["N", 0.1657, 0.6675, 0.014], ["N", 0.3302, 0.0019, 0.0148], ["N", 0.1575, 0.1625, 0.0127], ["N", 0.3345, 0.5002, 0.0148], ["N", 0.4985, 0.8338, 0.0152], ["N", 0.4969, 0.3347, 0.0163], ["N", 0.6674, 0.6733, 0.0139], ["N", 0.8282, 0.0001, 0.0136], ["N", 0.6646, 0.1665, 0.0144], ["N", 0.8316, 0.4981, 0.0156], ["N", 0.9997, 0.8325, 0.0141], ["N", 0.9961, 0.332, 0.0133], ["Ga", 0.1661, 0.6668, 0.0573], ["Ga", 0.3325, 0.9999, 0.0579], ["Ga", 0.1646, 0.1658, 0.0568], ["Ga", 0.3334, 0.4997, 0.0579], ["Ga", 0.5005, 0.8332, 0.0581], ["Ga", 0.4995, 0.3334, 0.0588], ["Ga", 0.6669, 0.6684, 0.0576], ["Ga", 0.8326, 0.0, 0.0569], ["Ga", 0.6674, 0.1666, 0.0578], ["Ga", 0.8341, 0.4998, 0.0582], ["Ga", 0.0008, 0.8341, 0.0574], ["Ga", 0.9992, 0.3331, 0.0568], ["N", 0.0, 0.5, 0.0719], ["N", 0.1667, 0.8333, 0.0719], ["N", 0.0, 0.0, 0.0719], ["N", 0.1667, 0.3333, 0.0719], ["N", 0.3333, 0.6667, 0.0719], ["N", 0.3333, 0.1667, 0.0719], ["N", 0.5, 0.5, 0.0719], ["N", 0.6667, 0.8333, 0.0719], ["N", 0.5, 0.0, 0.0719], ["N", 0.6667, 0.3333, 0.0719], ["N", 0.8333, 0.6667, 0.0719], ["N", 0.8333, 0.1667, 0.0719], ["Ga", 0.0, 0.5, 0.1154], ["Ga", 0.1667, 0.8333, 0.1154], ["Ga", 0.0, 0.0, 0.1154], ["Ga", 0.1667, 0.3333, 0.1154], ["Ga", 0.3333, 0.6667, 0.1154], ["Ga", 0.3333, 0.1667, 0.1154], ["Ga", 0.5, 0.5, 0.1154], ["Ga", 0.6667, 0.8333, 0.1154], ["Ga", 0.5, 0.0, 0.1154], ["Ga", 0.6667, 0.3333, 0.1154], ["Ga", 0.8333, 0.6667, 0.1154], ["Ga", 0.8333, 0.1667, 0.1154], ["N", 0.1667, 0.6667, 0.1296], ["N", 0.3333, 1.0, 0.1296], ["N", 0.1667, 0.1667, 0.1296], ["N", 0.3333, 0.5, 0.1296], ["N", 0.5, 0.8333, 0.1296], ["N", 0.5, 0.3333, 0.1296], ["N", 0.6667, 0.6667, 0.1296], ["N", 0.8333, 1.0, 0.1296], ["N", 0.6667, 0.1667, 0.1296], ["N", 0.8333, 0.5, 0.1296], ["N", 0.0, 0.8333, 0.1296], ["N", 1.0, 0.3333, 0.1296], ["Ga", 0.1667, 0.6667, 0.1731], ["Ga", 0.3333, 1.0, 0.1731], ["Ga", 0.1667, 0.1667, 0.1731], ["Ga", 0.3333, 0.5, 0.1731], ["Ga", 0.5, 0.8333, 0.1731], ["Ga", 0.5, 0.3333, 0.1731], ["Ga", 0.6667, 0.6667, 0.1731], ["Ga", 0.8333, 1.0, 0.1731], ["Ga", 0.6667, 0.1667, 0.1731], ["Ga", 0.8333, 0.5, 0.1731], ["Ga", 0.0, 0.8333, 0.1731], ["Ga", 1.0, 0.3333, 0.1731], ["N", 0.0, 0.5, 0.1873], ["N", 0.1667, 0.8333, 0.1873], ["N", 0.0, 0.0, 0.1873], ["N", 0.1667, 0.3333, 0.1873], ["N", 0.3333, 0.6667, 0.1873], ["N", 0.3333, 0.1667, 0.1873], ["N", 0.5, 0.5, 0.1873], ["N", 0.6667, 0.8333, 0.1873], ["N", 0.5, 0.0, 0.1873], ["N", 0.6667, 0.3333, 0.1873], ["N", 0.8333, 0.6667, 0.1873], ["N", 0.8333, 0.1667, 0.1873], ["Ga", 0.0, 0.5, 0.2308], ["Ga", 0.1667, 0.8333, 0.2308], ["Ga", 0.0, 0.0, 0.2308], ["Ga", 0.1667, 0.3333, 0.2308], ["Ga", 0.3333, 0.6667, 0.2308], ["Ga", 0.3333, 0.1667, 0.2308], ["Ga", 0.5, 0.5, 0.2308], ["Ga", 0.6667, 0.8333, 0.2308], ["Ga", 0.5, 0.0, 0.2308], ["Ga", 0.6667, 0.3333, 0.2308], ["Ga", 0.8333, 0.6667, 0.2308], ["Ga", 0.8333, 0.1667, 0.2308], ["N", 0.1667, 0.6667, 0.245], ["N", 0.3333, 1.0, 0.245], ["N", 0.1667, 0.1667, 0.245], ["N", 0.3333, 0.5, 0.245], ["N", 0.5, 0.8333, 0.245], ["N", 0.5, 0.3333, 0.245], ["N", 0.6667, 0.6667, 0.245], ["N", 0.8333, 1.0, 0.245], ["N", 0.6667, 0.1667, 0.245], ["N", 0.8333, 0.5, 0.245], ["N", 0.0, 0.8333, 0.245], ["N", 1.0, 0.3333, 0.245], ["H", 0.3333, 1.0, 0.2677], ["H", 0.1667, 0.1667, 0.2677], ["H", 0.3333, 0.5, 0.2677], ["H", 0.5, 0.8333, 0.2677], ["H", 0.6667, 0.6667, 0.2677], ["H", 0.6667, 0.1667, 0.2677], ["H", 0.8333, 0.5, 0.2677], ["H", 0.0, 0.8333, 0.2677], ["H", 1.0, 0.3333, 0.2677], ["O", 0.5165, 0.5478, 0.6665], ["O", 0.6284, 0.8504, 0.9567], ["Lu", 0.5753, 0.849, 0.753], ["O", 0.1932, 0.1015, 0.7176], ["Lu", 0.3551, 0.5561, 0.6934], ["O", 0.7324, 0.5359, 0.7125], ["Ta", 0.6536, 0.5955, 0.8738], ["O", 0.9226, 0.9332, 0.9594], ["Ta", 0.9405, 0.548, 0.7877], ["Lu", 0.9829, 0.798, 0.9336], ["Lu", 0.1634, 0.6848, 0.8718], ["Ta", 0.3074, 0.278, 0.7407], ["O", 0.3856, 0.863, 0.8517], ["O", 0.3951, 0.9046, 0.7669], ["O", 0.7763, 0.1407, 0.8956], ["O", 0.5693, 0.6509, 0.7219], ["O", 0.7468, 0.4037, 0.9105], ["Lu", 0.2206, 0.7508, 0.7342], ["O", 0.1317, 0.6797, 0.7789], ["O", 0.7931, 0.7355, 0.846], ["O", 0.4786, 0.9903, 0.9609], ["O", 0.9371, 0.9576, 0.8817], ["O", 0.2771, 0.4183, 0.7305], ["O", 0.0043, 0.5079, 0.9585], ["Ta", 0.7096, 0.326, 0.8379], ["O", 0.547, 0.0291, 0.6587], ["O", 0.0364, 0.7688, 0.8875], ["O", 0.0228, 0.1974, 0.9114], ["O", 0.821, 0.6771, 0.6625], ["O", 0.6359, 0.9939, 0.7168], ["O", 0.5358, 0.5023, 0.9609], ["O", 0.6778, 0.9582, 0.8418], ["O", 0.8954, 0.3807, 0.7713], ["O", 0.504, 0.6155, 0.8602], ["Lu", 0.1649, 0.5214, 0.9345], ["O", 0.5941, 0.867, 0.9017], ["O", 0.2289, 0.571, 0.8412], ["Lu", 0.962, 0.6336, 0.69], ["O", 0.3714, 0.7265, 0.6641], ["O", 0.8117, 0.334, 0.7088], ["O", 0.8346, 0.8421, 0.7136], ["O", 0.8553, 0.2773, 0.8445], ["O", 0.3322, 0.3548, 0.8309], ["O", 0.8829, 0.5048, 0.8271], ["Ta", 0.9952, 0.8581, 0.8531], ["O", 0.1311, 0.8042, 0.6616], ["Ta", 0.4667, 0.8415, 0.935], ["Ta", 0.7004, 0.7125, 0.6885], ["O", 0.1664, 0.3915, 0.6671], ["O", 0.9897, 0.9572, 0.8165], ["Ta", 0.6871, 0.4977, 0.9361], ["O", 0.0976, 0.7769, 0.8333], ["O", 0.4896, 0.0212, 0.909], ["O", 0.2808, 0.455, 0.8984], ["O", 0.7721, 0.6793, 0.9083], ["O", 0.829, 0.633, 0.9616], ["O", 0.9665, 0.4837, 0.6607], ["Lu", 0.8214, 0.9974, 0.9279], ["O", 0.0826, 0.8169, 0.7169], ["O", 0.6618, 0.835, 0.666], ["Ta", 0.5643, 0.9762, 0.8692], ["O", 0.4503, 0.3522, 0.7694], ["O", 0.4019, 0.7412, 0.7213], ["Lu", 0.7937, 0.1888, 0.7453], ["O", 0.4567, 0.3155, 0.7111], ["Ta", 0.9556, 0.2785, 0.8784], ["Lu", 0.3543, 0.3675, 0.9349], ["Ta", 0.9923, 0.3537, 0.6884], ["Lu", 0.3182, 0.0388, 0.9326], ["Ta", 0.1315, 0.1266, 0.8898], ["O", 0.153, 0.1706, 0.7684], ["O", 0.9725, 0.2184, 0.7197], ["Lu", 0.2808, 0.8432, 0.8094], ["O", 0.6505, 0.3364, 0.9619], ["O", 0.5884, 0.1573, 0.8579], ["Lu", 0.2098, 0.1518, 0.8127], ["O", 0.1195, 0.0059, 0.9203], ["O", 0.6167, 0.7246, 0.7843], ["O", 0.1721, 0.8556, 0.9582], ["O", 0.6377, 0.0624, 0.7825], ["O", 0.6217, 0.2768, 0.8017], ["O", 0.3475, 0.1961, 0.961], ["O", 0.5838, 0.2042, 0.7393], ["Ta", 0.4851, 0.9013, 0.6889], ["O", 0.1761, 0.0432, 0.8561], ["O", 0.6464, 0.444, 0.8537], ["Ta", 0.6377, 0.344, 0.7031], ["Ta", 0.308, 0.4716, 0.8567], ["O", 0.6449, 0.3379, 0.663], ["Lu", 0.6217, 0.5635, 0.7597], ["Ta", 0.5067, 0.1142, 0.7755], ["O", 0.1003, 0.2604, 0.8579], ["Ta", 0.1825, 0.9761, 0.6853], ["O", 0.2961, 0.736, 0.9102], ["O", 0.3204, 0.2159, 0.901], ["O", 0.0394, 0.9936, 0.666], ["O", 0.881, 0.2085, 0.6625], ["O", 0.8163, 0.0006, 0.7653], ["O", 0.3508, 0.6806, 0.9604], ["Lu", 0.6811, 0.2047, 0.9312], ["O", 0.8241, 0.606, 0.7725], ["O", 0.5422, 0.4688, 0.9058], ["O", 0.8057, 0.1476, 0.9571], ["O", 0.3398, 0.0604, 0.8004], ["Lu", 0.775, 0.8961, 0.809], ["O", 0.0949, 0.5492, 0.7106], ["O", 0.0343, 0.4628, 0.8911], ["Lu", 0.9773, 0.0353, 0.7345], ["O", 0.1963, 0.3754, 0.9598], ["O", 0.3258, 0.1132, 0.6623], ["O", 0.3483, 0.9389, 0.7031]]}, "structure_after_r2scan": {"lattice_angstrom": [[9.567, 5.524, 0.0], [-9.567, 5.524, 0.0], [0.0, 0.0, 45.016]], "sites_fractional": [["Ga", 0.9982, 0.4969, 0.621], ["Ga", 0.1649, 0.8279, 0.6209], ["Ga", 0.0062, 0.0002, 0.6261], ["Ga", 0.1679, 0.3401, 0.6252], ["Ga", 0.3393, 0.6746, 0.6231], ["Ga", 0.3359, 0.1632, 0.6235], ["Ga", 0.5034, 0.5039, 0.6251], ["Ga", 0.6672, 0.8349, 0.6238], ["Ga", 0.5056, 0.0054, 0.6194], ["Ga", 0.6679, 0.3348, 0.6225], ["Ga", 0.8342, 0.6691, 0.6206], ["Ga", 0.8373, 0.1699, 0.623], ["N", 0.1684, 0.6633, 0.6084], ["N", 0.3333, 0.9964, 0.6076], ["N", 0.1698, 0.1715, 0.6114], ["N", 0.3365, 0.5038, 0.6104], ["N", 0.5054, 0.8366, 0.6076], ["N", 0.4992, 0.3348, 0.6099], ["N", 0.6665, 0.6689, 0.6087], ["N", 0.8379, 0.0002, 0.611], ["N", 0.674, 0.1735, 0.6077], ["N", 0.8324, 0.5014, 0.608], ["N", 0.0014, 0.8358, 0.6081], ["N", 0.0041, 0.334, 0.6078], ["Ga", 0.1673, 0.6661, 0.5652], ["Ga", 0.3331, 0.9996, 0.5649], ["Ga", 0.1666, 0.1676, 0.5669], ["Ga", 0.3335, 0.5001, 0.5665], ["Ga", 0.5008, 0.8331, 0.565], ["Ga", 0.4996, 0.3339, 0.5662], ["Ga", 0.6659, 0.6668, 0.5656], ["Ga", 0.8343, 0.9997, 0.5667], ["Ga", 0.6686, 0.1684, 0.5649], ["Ga", 0.833, 0.4999, 0.565], ["Ga", 0.0001, 0.8344, 0.5652], ["Ga", 0.0011, 0.3332, 0.5652], ["N", 0.0, 0.5, 0.5514], ["N", 0.1667, 0.8333, 0.5514], ["N", 0.0, 0.0, 0.5514], ["N", 0.1667, 0.3333, 0.5514], ["N", 0.3333, 0.6667, 0.5514], ["N", 0.3333, 0.1667, 0.5514], ["N", 0.5, 0.5, 0.5514], ["N", 0.6667, 0.8333, 0.5514], ["N", 0.5, 0.0, 0.5514], ["N", 0.6667, 0.3333, 0.5514], ["N", 0.8333, 0.6667, 0.5514], ["N", 0.8333, 0.1667, 0.5514], ["Ga", 0.0, 0.5, 0.5079], ["Ga", 0.1667, 0.8333, 0.5079], ["Ga", 0.0, 0.0, 0.5079], ["Ga", 0.1667, 0.3333, 0.5079], ["Ga", 0.3333, 0.6667, 0.5079], ["Ga", 0.3333, 0.1667, 0.5079], ["Ga", 0.5, 0.5, 0.5079], ["Ga", 0.6667, 0.8333, 0.5079], ["Ga", 0.5, 0.0, 0.5079], ["Ga", 0.6667, 0.3333, 0.5079], ["Ga", 0.8333, 0.6667, 0.5079], ["Ga", 0.8333, 0.1667, 0.5079], ["N", 0.1667, 0.6667, 0.4937], ["N", 0.3333, 1.0, 0.4937], ["N", 0.1667, 0.1667, 0.4937], ["N", 0.3333, 0.5, 0.4937], ["N", 0.5, 0.8333, 0.4937], ["N", 0.5, 0.3333, 0.4937], ["N", 0.6667, 0.6667, 0.4937], ["N", 0.8333, 1.0, 0.4937], ["N", 0.6667, 0.1667, 0.4937], ["N", 0.8333, 0.5, 0.4937], ["N", 0.0, 0.8333, 0.4937], ["N", 1.0, 0.3333, 0.4937], ["Ga", 0.1667, 0.6667, 0.4502], ["Ga", 0.3333, 1.0, 0.4502], ["Ga", 0.1667, 0.1667, 0.4502], ["Ga", 0.3333, 0.5, 0.4502], ["Ga", 0.5, 0.8333, 0.4502], ["Ga", 0.5, 0.3333, 0.4502], ["Ga", 0.6667, 0.6667, 0.4502], ["Ga", 0.8333, 1.0, 0.4502], ["Ga", 0.6667, 0.1667, 0.4502], ["Ga", 0.8333, 0.5, 0.4502], ["Ga", 0.0, 0.8333, 0.4502], ["Ga", 1.0, 0.3333, 0.4502], ["N", 0.0, 0.5, 0.436], ["N", 0.1667, 0.8333, 0.436], ["N", 0.0, 0.0, 0.436], ["N", 0.1667, 0.3333, 0.436], ["N", 0.3333, 0.6667, 0.436], ["N", 0.3333, 0.1667, 0.436], ["N", 0.5, 0.5, 0.436], ["N", 0.6667, 0.8333, 0.436], ["N", 0.5, 0.0, 0.436], ["N", 0.6667, 0.3333, 0.436], ["N", 0.8333, 0.6667, 0.436], ["N", 0.8333, 0.1667, 0.436], ["Ga", 0.0, 0.5, 0.3925], ["Ga", 0.1667, 0.8333, 0.3925], ["Ga", 0.0, 0.0, 0.3925], ["Ga", 0.1667, 0.3333, 0.3925], ["Ga", 0.3333, 0.6667, 0.3925], ["Ga", 0.3333, 0.1667, 0.3925], ["Ga", 0.5, 0.5, 0.3925], ["Ga", 0.6667, 0.8333, 0.3925], ["Ga", 0.5, 0.0, 0.3925], ["Ga", 0.6667, 0.3333, 0.3925], ["Ga", 0.8333, 0.6667, 0.3925], ["Ga", 0.8333, 0.1667, 0.3925], ["N", 0.1667, 0.6667, 0.3783], ["N", 0.3333, 1.0, 0.3783], ["N", 0.1667, 0.1667, 0.3783], ["N", 0.3333, 0.5, 0.3783], ["N", 0.5, 0.8333, 0.3783], ["N", 0.5, 0.3333, 0.3783], ["N", 0.6667, 0.6667, 0.3783], ["N", 0.8333, 1.0, 0.3783], ["N", 0.6667, 0.1667, 0.3783], ["N", 0.8333, 0.5, 0.3783], ["N", 0.0, 0.8333, 0.3783], ["N", 1.0, 0.3333, 0.3783], ["H", 0.3333, 1.0, 0.3556], ["H", 0.1667, 0.1667, 0.3556], ["H", 0.3333, 0.5, 0.3556], ["H", 0.5, 0.8333, 0.3556], ["H", 0.6667, 0.6667, 0.3556], ["H", 0.6667, 0.1667, 0.3556], ["H", 0.8333, 0.5, 0.3556], ["H", 0.0, 0.8333, 0.3556], ["H", 1.0, 0.3333, 0.3556], ["Ga", 0.997, 0.4996, 0.9988], ["Ga", 0.167, 0.8318, 0.9994], ["Ga", 0.989, 0.989, 0.9978], ["Ga", 0.165, 0.3337, 0.9996], ["Ga", 0.3337, 0.6652, 0.0024], ["Ga", 0.3311, 0.1681, 0.0012], ["Ga", 0.5024, 0.4997, 0.0012], ["Ga", 0.662, 0.8346, 0.9985], ["Ga", 0.4959, 0.9978, 0.0027], ["Ga", 0.6622, 0.3317, 0.0032], ["Ga", 0.831, 0.6624, 0.0023], ["Ga", 0.8308, 0.1644, 0.9985], ["N", 0.1662, 0.6659, 0.0143], ["N", 0.3303, 0.0003, 0.0148], ["N", 0.1576, 0.1609, 0.0127], ["N", 0.3349, 0.4985, 0.0148], ["N", 0.4987, 0.8329, 0.0155], ["N", 0.4966, 0.3326, 0.0162], ["N", 0.6665, 0.6706, 0.0138], ["N", 0.8289, 0.9981, 0.0136], ["N", 0.6651, 0.1646, 0.0144], ["N", 0.8315, 0.4967, 0.0156], ["N", 0.9991, 0.8299, 0.0141], ["N", 0.9968, 0.3312, 0.0133], ["Ga", 0.1661, 0.6667, 0.0575], ["Ga", 0.3324, 0.9998, 0.0579], ["Ga", 0.1645, 0.1655, 0.0567], ["Ga", 0.3335, 0.4994, 0.0579], ["Ga", 0.5004, 0.8332, 0.0582], ["Ga", 0.4993, 0.3332, 0.0586], ["Ga", 0.6666, 0.6679, 0.0575], ["Ga", 0.8329, 0.9999, 0.0569], ["Ga", 0.6673, 0.1664, 0.0578], ["Ga", 0.8341, 0.4998, 0.0583], ["Ga", 0.0006, 0.8337, 0.0574], ["Ga", 0.9993, 0.333, 0.0569], ["N", 0.0, 0.5, 0.0719], ["N", 0.1667, 0.8333, 0.0719], ["N", 0.0, 0.0, 0.0719], ["N", 0.1667, 0.3333, 0.0719], ["N", 0.3333, 0.6667, 0.0719], ["N", 0.3333, 0.1667, 0.0719], ["N", 0.5, 0.5, 0.0719], ["N", 0.6667, 0.8333, 0.0719], ["N", 0.5, 0.0, 0.0719], ["N", 0.6667, 0.3333, 0.0719], ["N", 0.8333, 0.6667, 0.0719], ["N", 0.8333, 0.1667, 0.0719], ["Ga", 0.0, 0.5, 0.1154], ["Ga", 0.1667, 0.8333, 0.1154], ["Ga", 0.0, 0.0, 0.1154], ["Ga", 0.1667, 0.3333, 0.1154], ["Ga", 0.3333, 0.6667, 0.1154], ["Ga", 0.3333, 0.1667, 0.1154], ["Ga", 0.5, 0.5, 0.1154], ["Ga", 0.6667, 0.8333, 0.1154], ["Ga", 0.5, 0.0, 0.1154], ["Ga", 0.6667, 0.3333, 0.1154], ["Ga", 0.8333, 0.6667, 0.1154], ["Ga", 0.8333, 0.1667, 0.1154], ["N", 0.1667, 0.6667, 0.1296], ["N", 0.3333, 1.0, 0.1296], ["N", 0.1667, 0.1667, 0.1296], ["N", 0.3333, 0.5, 0.1296], ["N", 0.5, 0.8333, 0.1296], ["N", 0.5, 0.3333, 0.1296], ["N", 0.6667, 0.6667, 0.1296], ["N", 0.8333, 1.0, 0.1296], ["N", 0.6667, 0.1667, 0.1296], ["N", 0.8333, 0.5, 0.1296], ["N", 0.0, 0.8333, 0.1296], ["N", 1.0, 0.3333, 0.1296], ["Ga", 0.1667, 0.6667, 0.1731], ["Ga", 0.3333, 1.0, 0.1731], ["Ga", 0.1667, 0.1667, 0.1731], ["Ga", 0.3333, 0.5, 0.1731], ["Ga", 0.5, 0.8333, 0.1731], ["Ga", 0.5, 0.3333, 0.1731], ["Ga", 0.6667, 0.6667, 0.1731], ["Ga", 0.8333, 1.0, 0.1731], ["Ga", 0.6667, 0.1667, 0.1731], ["Ga", 0.8333, 0.5, 0.1731], ["Ga", 0.0, 0.8333, 0.1731], ["Ga", 1.0, 0.3333, 0.1731], ["N", 0.0, 0.5, 0.1873], ["N", 0.1667, 0.8333, 0.1873], ["N", 0.0, 0.0, 0.1873], ["N", 0.1667, 0.3333, 0.1873], ["N", 0.3333, 0.6667, 0.1873], ["N", 0.3333, 0.1667, 0.1873], ["N", 0.5, 0.5, 0.1873], ["N", 0.6667, 0.8333, 0.1873], ["N", 0.5, 0.0, 0.1873], ["N", 0.6667, 0.3333, 0.1873], ["N", 0.8333, 0.6667, 0.1873], ["N", 0.8333, 0.1667, 0.1873], ["Ga", 0.0, 0.5, 0.2308], ["Ga", 0.1667, 0.8333, 0.2308], ["Ga", 0.0, 0.0, 0.2308], ["Ga", 0.1667, 0.3333, 0.2308], ["Ga", 0.3333, 0.6667, 0.2308], ["Ga", 0.3333, 0.1667, 0.2308], ["Ga", 0.5, 0.5, 0.2308], ["Ga", 0.6667, 0.8333, 0.2308], ["Ga", 0.5, 0.0, 0.2308], ["Ga", 0.6667, 0.3333, 0.2308], ["Ga", 0.8333, 0.6667, 0.2308], ["Ga", 0.8333, 0.1667, 0.2308], ["N", 0.1667, 0.6667, 0.245], ["N", 0.3333, 1.0, 0.245], ["N", 0.1667, 0.1667, 0.245], ["N", 0.3333, 0.5, 0.245], ["N", 0.5, 0.8333, 0.245], ["N", 0.5, 0.3333, 0.245], ["N", 0.6667, 0.6667, 0.245], ["N", 0.8333, 1.0, 0.245], ["N", 0.6667, 0.1667, 0.245], ["N", 0.8333, 0.5, 0.245], ["N", 0.0, 0.8333, 0.245], ["N", 1.0, 0.3333, 0.245], ["H", 0.3333, 1.0, 0.2677], ["H", 0.1667, 0.1667, 0.2677], ["H", 0.3333, 0.5, 0.2677], ["H", 0.5, 0.8333, 0.2677], ["H", 0.6667, 0.6667, 0.2677], ["H", 0.6667, 0.1667, 0.2677], ["H", 0.8333, 0.5, 0.2677], ["H", 0.0, 0.8333, 0.2677], ["H", 1.0, 0.3333, 0.2677], ["O", 0.5167, 0.5349, 0.6659], ["O", 0.6287, 0.8471, 0.9575], ["Lu", 0.5772, 0.8271, 0.752], ["O", 0.2031, 0.0925, 0.7171], ["Lu", 0.3558, 0.5412, 0.693], ["O", 0.736, 0.5216, 0.711], ["Ta", 0.6514, 0.581, 0.8728], ["O", 0.9258, 0.9273, 0.9592], ["Ta", 0.9434, 0.5218, 0.7866], ["Lu", 0.9818, 0.7852, 0.9331], ["Lu", 0.165, 0.6734, 0.8721], ["Ta", 0.311, 0.2677, 0.7412], ["O", 0.3893, 0.8473, 0.8521], ["O", 0.4018, 0.8791, 0.7669], ["O", 0.7747, 0.1295, 0.8963], ["O", 0.5696, 0.6326, 0.7218], ["O", 0.7406, 0.3913, 0.9105], ["Lu", 0.2242, 0.7376, 0.734], ["O", 0.134, 0.6574, 0.7781], ["O", 0.794, 0.7199, 0.8453], ["O", 0.4793, 0.9876, 0.961], ["O", 0.9375, 0.9442, 0.8802], ["O", 0.275, 0.4031, 0.73], ["O", 0.0079, 0.5113, 0.9589], ["Ta", 0.7101, 0.3115, 0.838], ["O", 0.5509, 0.0163, 0.6585], ["O", 0.0345, 0.7534, 0.8869], ["O", 0.02, 0.181, 0.9116], ["O", 0.8222, 0.6661, 0.6618], ["O", 0.6379, 0.9761, 0.7165], ["O", 0.5303, 0.4923, 0.9605], ["O", 0.6817, 0.9441, 0.8424], ["O", 0.9028, 0.3525, 0.7721], ["O", 0.5005, 0.597, 0.8587], ["Lu", 0.167, 0.5197, 0.935], ["O", 0.592, 0.8535, 0.9022], ["O", 0.2288, 0.5604, 0.8399], ["Lu", 0.9646, 0.6268, 0.6899], ["O", 0.372, 0.7134, 0.6636], ["O", 0.8138, 0.3163, 0.7094], ["O", 0.8356, 0.823, 0.7129], ["O", 0.8578, 0.2673, 0.8457], ["O", 0.3242, 0.3356, 0.8305], ["O", 0.8827, 0.4892, 0.8258], ["Ta", 0.9954, 0.8419, 0.8523], ["O", 0.1335, 0.7955, 0.6612], ["Ta", 0.467, 0.8362, 0.9353], ["Ta", 0.699, 0.6958, 0.688], ["O", 0.168, 0.3824, 0.6668], ["O", 0.9928, 0.9408, 0.8151], ["Ta", 0.6829, 0.4889, 0.936], ["O", 0.1041, 0.7651, 0.833], ["O", 0.4904, 0.0105, 0.9089], ["O", 0.2795, 0.4478, 0.8978], ["O", 0.7714, 0.6655, 0.9074], ["O", 0.8234, 0.6274, 0.9616], ["O", 0.9666, 0.4742, 0.6609], ["Lu", 0.8193, 0.9882, 0.9287], ["O", 0.089, 0.8092, 0.717], ["O", 0.6605, 0.8212, 0.6662], ["Ta", 0.5673, 0.9629, 0.8693], ["O", 0.4497, 0.3461, 0.7707], ["O", 0.4035, 0.725, 0.7202], ["Lu", 0.7972, 0.1666, 0.7451], ["O", 0.4638, 0.3036, 0.7128], ["Ta", 0.956, 0.2696, 0.88], ["Lu", 0.3496, 0.3571, 0.9341], ["Ta", 0.9933, 0.3419, 0.6888], ["Lu", 0.3167, 0.0293, 0.9325], ["Ta", 0.1287, 0.1124, 0.8889], ["O", 0.1561, 0.1505, 0.7678], ["O", 0.9771, 0.2027, 0.7184], ["Lu", 0.2841, 0.8146, 0.8092], ["O", 0.6502, 0.3296, 0.9623], ["O", 0.5889, 0.1417, 0.8574], ["Lu", 0.2167, 0.1305, 0.8117], ["O", 0.1186, 0.9901, 0.919], ["O", 0.6305, 0.7131, 0.7833], ["O", 0.1709, 0.8478, 0.9586], ["O", 0.6453, 0.0376, 0.7829], ["O", 0.6246, 0.2559, 0.8014], ["O", 0.3428, 0.1868, 0.9607], ["O", 0.5869, 0.1848, 0.7404], ["Ta", 0.4884, 0.8871, 0.6883], ["O", 0.1756, 0.0288, 0.8556], ["O", 0.6439, 0.4282, 0.853], ["Ta", 0.6418, 0.3279, 0.7034], ["Ta", 0.3024, 0.4558, 0.8558], ["O", 0.6462, 0.3242, 0.6632], ["Lu", 0.6275, 0.5473, 0.7593], ["Ta", 0.5136, 0.09, 0.7761], ["O", 0.0982, 0.2512, 0.8589], ["Ta", 0.191, 0.9685, 0.685], ["O", 0.2949, 0.7311, 0.9109], ["O", 0.3174, 0.2046, 0.9004], ["O", 0.0468, 0.9872, 0.666], ["O", 0.8826, 0.1998, 0.6622], ["O", 0.8253, 0.9863, 0.7633], ["O", 0.3514, 0.6768, 0.9611], ["Lu", 0.6783, 0.1947, 0.9317], ["O", 0.8268, 0.5741, 0.7694], ["O", 0.5393, 0.4585, 0.9053], ["O", 0.8075, 0.1431, 0.9575], ["O", 0.3435, 0.0353, 0.7995], ["Lu", 0.782, 0.8902, 0.8079], ["O", 0.095, 0.5369, 0.7105], ["O", 0.0333, 0.4546, 0.8925], ["Lu", 0.9847, 0.0188, 0.7328], ["O", 0.1958, 0.3713, 0.9597], ["O", 0.3334, 0.1071, 0.662], ["O", 0.3525, 0.927, 0.7025]]}, "definitions": "The barrier for holes is the channel's valence edge less the insulator's, and that for electrons is the insulator's conduction edge less the channel's. By our own rule, the glass's valence edge passes over one filled level for every 20 anions, which in oxides usually puts it 0.2 to 0.7 eV under the highest, and with nitrogen can put it further. Its conduction edge passes over up to as many empty levels that are spread over fewer than ten atoms.", "run_times": ["r²SCAN and HSE06 on the channel's crystal (4 atoms): 11 s on 16 vCPUs (Intel Xeon).", "melt, quench and vibrations of the glass with PET-MAD, 6 runs (96 atoms): 1,146 to 2,656 s each on 4 vCPUs (AMD EPYC, Intel Xeon).", "r²SCAN relaxation of the glass in the DFT code, 6 runs (96 atoms): 163 to 670 s each on 16 vCPUs (AMD EPYC, Intel Xeon).", "levels of the glass in the DFT code, once with HSE06 and twice with dielectric-dependent PBE0, 6 runs (96 atoms): 315 to 1,113 s each on 16 vCPUs (AMD EPYC, Intel Xeon).", "melt and quench of the insulator on the channel with PET-MAD, 10 runs (279 atoms): 763 to 3,593 s each on 16 vCPUs (AMD EPYC, Intel Xeon).", "r²SCAN relaxation of the stack in the DFT code, 10 runs (369 atoms): 353 to 608 s each on 16 vCPUs (AMD EPYC, Intel Xeon)."]}